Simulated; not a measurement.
{"formula": "Co2TeO3", "space_group": "C2/c", "property": "orbital make-up of the electronic states", "method": {"name": "r²SCAN+U (U = 2.3 eV on Co), with Löwdin's projections of the states", "program": "our DFT code", "known_error": "In our tests on eleven compounds of Cr to Ni, VASP's U, which acts on other orbitals than our DFT code's, gave the d states 1 to 9 points more of the valence edge, in one made the lowest empty state another band's, and moved the d states' centre up by up to 0.4 eV and the anion's p down by up to 0.6 in the five where those were compared, while another choice of orbitals often changes a share by 10 to 60% of itself."}, "notes": ["Our DFT code projects the states on free atoms' orbitals, made orthogonal by Löwdin's method, and our own script averages over energy, so counts and shares are approximate.", "A shell's centre is the mean energy of the middle 80% of its filled states, over all its element's atoms, and its marks are the means around their 10% and 90% points. Its count includes its share of the bonds, so a formally empty shell has one too.", "What a shell has below the lowest energy that is counted, as in the 2s bands of N, O and F, is left out, so its count can be short.", "Energies are from the valence-band top, and states are counted down to −12 eV, or −17 for Te 5s. A shell may have gaps between its marks, so its centre is a mean and needn't be a level. Weight in a distant band can pull a mark far out, and the centre too.", "The U lowers the filled states of the shell that it acts on and raises the empty ones, so these figures depend on its size.", "The shares of the highest filled and the lowest empty state are means over any states that are degenerate with them. Those within 0.3 eV can differ, since a flatter band nearby can outweigh that state.", "The rest of the states lies in shells that aren't named, such as most elements' outer s, or in no orbital, as between the atoms. Most metals' empty p shells aren't projected on, so their neighbours' counts and shares take in part of that weight.", "These states are calculated without spin–orbit coupling, which would split Te 5p.", "The remaining notes are on the crystal's structure and ground state.", "In our tests on oxides, the gap in r²SCAN with a U missed measured ones by 0.5 eV on average, and was about as often too wide as too narrow.", "r²SCAN+U can choose the wrong magnetic order, or give one to a crystal that really has none."], "caution": "The crystal's structure or ground state is in some doubt; see the notes after the results.", "values": {"filled_shells": {"Co 3d": {"electrons_per_atom": 7.2, "centre_eV": -4.29, "lower_mark_eV": -7.0, "upper_mark_eV": -2.1}, "Te 5s": {"electrons_per_atom": 1.6, "centre_eV": -11.08, "lower_mark_eV": -12.2, "upper_mark_eV": -4.8}, "Te 5p": {"electrons_per_atom": 3.0, "centre_eV": -3.9, "lower_mark_eV": -7.5, "upper_mark_eV": -0.5}, "O 2p": {"electrons_per_atom": 5.1, "centre_eV": -5.08, "lower_mark_eV": -7.5, "upper_mark_eV": -2.4}}, "shares_within_0.3_eV_of_the_valence_band_top_percent": {"Te 5p": 68, "Co 3d": 13, "O 2p": 9, "the rest": 9}, "shares_within_0.3_eV_of_the_conduction_band_bottom_percent": {"Co 3d": 30, "Te 5p": 28, "O 2p": 14, "Te 5s": 3, "the rest": 26}, "shares_of_the_highest_filled_state_percent": {"Te 5p": 72, "Co 3d": 16, "O 2p": 5, "the rest": 7}, "shares_of_the_lowest_empty_state_percent": {"Te 5p": 31, "Co 3d": 21, "O 2p": 15, "Te 5s": 5, "the rest": 28}}, "structure": {"cell": {"a": 10.802, "b": 5.544, "c": 6.579, "beta": 121.24}, "sites": [["Co", "8f", 0.1817, 0.1299, 0.2776], ["Te", "4e", 0, 0.5805, 0.25], ["O", "4e", 0, 0.2216, 0.25], ["O", "8f", 0.2251, 0.4896, 0.3792]], "relaxed_in": "r²SCAN+U (U = 2.3 eV on Co)", "starting_structure": "a calculated one from the Alexandria database"}, "ground_state": {"method": "r²SCAN+U", "program": "our DFT code", "energy_above_hull_meV_per_atom": 250, "magnetic_order": "antiferromagnetic"}, "notes_on_the_results": {"notes": ["The remaining notes are on the crystal's structure and ground state.", "The electrons with a U may settle in several states, and this is the lowest that a search found in this cell."]}, "run_times": {"this_property": ["Our DFT code, r²SCAN+U single point with density of states (24 atoms, 120 k-points, 540-point k-mesh for the density of states, spin-polarised): 3.6 min on 16 vCPUs (AMD EPYC)."]}}